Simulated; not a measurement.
{"material": "amorphous Hf₀.₇Ta₀.₃O₂.₁₅ on 4H-SiC", "family": "amorphous insulators on GaN and silicon carbide", "design": {"channel": "4H-SiC", "host": "Hf", "guest": "Ta", "share": 0.3, "nitrogen": 0}, "what": "one periodic stack of amorphous Hf₀.₇Ta₀.₃O₂.₁₅ and 4H-SiC(0001), with two interfaces", "formula": "Hf19Ta8C120H24O70Si120", "method": "Quenched from the melt with the learned potential PET-MAD, and partly relaxed in r²SCAN with the channel's inner planes held. The barriers use this stack's line-up, HSE06 edges for the channel, and dielectric-dependent PBE0 edges for the vibrating glass. The channel is two mirrored halves, whose backs are capped with hydrogen and face each other across a gap.", "check_against_measurements": {"summary": "Barriers for holes were compared with 18 photoemission values from three groups, mostly of simple oxides on GaN. A change of insulator within one group's values was 0.63 eV off, against 1.03 eV for predicting no change, but among the metal oxides alone it was hardly better than predicting no change. Barriers for electrons failed the same check (1.6 eV off, no better than no change), and oxynitrides, the interface's own dipole and the other properties are unchecked.", "properties": {"barrier for holes": {"bar": "missed, with an error in a change of 0.63 eV, where 0.5 was allowed and predicting no change gives 1.03", "least_change_taken_as_resolved": "0.65 eV"}}, "failed": {"barrier for electrons": "an error in a change of 1.63 eV, against a bar of 0.50 and 1.60 for predicting no change"}}, "known_limit": "Against 12 measured cases on GaN and SiC, ten of this method's conduction edges were within about 0.8 eV, as often high as low. MgO's was about 3 eV too low, and that of an oxide of Al and Ti 1.5 eV too high. So a change in the barrier for electrons between insulators was no better than predicting none.", "caveats": ["By our own rule, a cell is partly crystallised if its cations' strongest Bragg peak is over half a perfect crystal's. Glassy ones have 0.15 to 0.4 of it, and some lie between.", "The hybrid's gaps of these glasses can miss those of real films by about 2 eV either way. Silica's is 9.9 eV against a measured 8.9 (Afanas'ev and Stesmans, 2000), and MgO's barriers on GaN are 2.3 eV for holes and 0.1 for electrons, against a measured 1.2 and 2.8 (Supardan and colleagues, 2019)."], "against_photoemission": "This very pair wasn't compared. In the check's HfO₂ on 4H-SiC, the insulator's conduction edge over the channel's valence edge is 0.23 eV above one group's measured value, and the barrier for holes is 0.57 eV above one group's measured value. This design may miss by another amount.", "quench_ps": 13.8, "partly_crystallised": false, "strongest_bragg_peak_of_the_cations": 0.358, "barriers_ev": {"electrons": 0.67, "holes": 1.948}, "r2scan_gap_at_one_k_point_ev": 2.761, "largest_force_left_ev_angstrom": 0.103, "structure_from_learned_potential": {"lattice_angstrom": [[9.228, 5.328, 0.0], [-9.228, 5.328, 0.0], [0.0, 0.0, 43.71]], "sites_fractional": [["Si", 0.0021, 0.4996, 0.6286], ["Si", 0.1631, 0.8339, 0.6253], ["Si", 0.999, 0.0032, 0.6251], ["Si", 0.1683, 0.3355, 0.6269], ["Si", 0.3316, 0.6687, 0.627], ["Si", 0.3295, 0.1642, 0.6262], ["Si", 0.5016, 0.5003, 0.6286], ["Si", 0.6645, 0.8316, 0.6279], ["Si", 0.4967, 0.0005, 0.6254], ["Si", 0.6633, 0.3274, 0.6297], ["Si", 0.8365, 0.6723, 0.6282], ["Si", 0.8289, 0.1628, 0.6287], ["C", 0.1647, 0.6663, 0.6125], ["C", 0.3307, 0.9995, 0.6116], ["C", 0.1672, 0.1702, 0.6117], ["C", 0.3356, 0.5028, 0.6135], ["C", 0.4985, 0.8333, 0.613], ["C", 0.4998, 0.3331, 0.6139], ["C", 0.6662, 0.6654, 0.6134], ["C", 0.8294, 0.999, 0.6128], ["C", 0.6656, 0.1659, 0.6126], ["C", 0.8328, 0.4994, 0.6157], ["C", 0.9988, 0.8349, 0.6115], ["C", 0.9982, 0.3312, 0.6141], ["Si", 0.166, 0.6662, 0.5693], ["Si", 0.3329, 0.0001, 0.5688], ["Si", 0.1669, 0.1677, 0.569], ["Si", 0.3342, 0.5006, 0.5697], ["Si", 0.4999, 0.8332, 0.5695], ["Si", 0.5004, 0.3337, 0.57], ["Si", 0.6665, 0.6661, 0.5699], ["Si", 0.8321, 0.9998, 0.5696], ["Si", 0.6668, 0.1669, 0.5696], ["Si", 0.8331, 0.4997, 0.5707], ["Si", 0.9994, 0.8332, 0.5689], ["Si", 0.9993, 0.3326, 0.57], ["C", 0.1667, 0.5, 0.5551], ["C", 0.3333, 0.8333, 0.5551], ["C", 0.1667, 1.0, 0.5551], ["C", 0.3333, 0.3333, 0.5551], ["C", 0.5, 0.6667, 0.5551], ["C", 0.5, 0.1667, 0.5551], ["C", 0.6667, 0.5, 0.5551], ["C", 0.8333, 0.8333, 0.5551], ["C", 0.6667, 1.0, 0.5551], ["C", 0.8333, 0.3333, 0.5551], ["C", 0.0, 0.6667, 0.5551], ["C", 0.0, 0.1667, 0.5551], ["Si", 0.1667, 0.5, 0.5117], ["Si", 0.3333, 0.8333, 0.5117], ["Si", 0.1667, 1.0, 0.5117], ["Si", 0.3333, 0.3333, 0.5117], ["Si", 0.5, 0.6667, 0.5117], ["Si", 0.5, 0.1667, 0.5117], ["Si", 0.6667, 0.5, 0.5117], ["Si", 0.8333, 0.8333, 0.5117], ["Si", 0.6667, 1.0, 0.5117], ["Si", 0.8333, 0.3333, 0.5117], ["Si", 0.0, 0.6667, 0.5117], ["Si", 0.0, 0.1667, 0.5117], ["C", 0.1667, 0.6667, 0.4973], ["C", 0.3333, 0.0, 0.4973], ["C", 0.1667, 0.1667, 0.4973], ["C", 0.3333, 0.5, 0.4973], ["C", 0.5, 0.8333, 0.4973], ["C", 0.5, 0.3333, 0.4973], ["C", 0.6667, 0.6667, 0.4973], ["C", 0.8333, 0.0, 0.4973], ["C", 0.6667, 0.1667, 0.4973], ["C", 0.8333, 0.5, 0.4973], ["C", 0.0, 0.8333, 0.4973], ["C", 0.0, 0.3333, 0.4973], ["Si", 0.1667, 0.6667, 0.4541], ["Si", 0.3333, 0.0, 0.4541], ["Si", 0.1667, 0.1667, 0.4541], ["Si", 0.3333, 0.5, 0.4541], ["Si", 0.5, 0.8333, 0.4541], ["Si", 0.5, 0.3333, 0.4541], ["Si", 0.6667, 0.6667, 0.4541], ["Si", 0.8333, 0.0, 0.4541], ["Si", 0.6667, 0.1667, 0.4541], ["Si", 0.8333, 0.5, 0.4541], ["Si", 0.0, 0.8333, 0.4541], ["Si", 0.0, 0.3333, 0.4541], ["C", 1.0, 0.5, 0.4399], ["C", 0.1667, 0.8333, 0.4399], ["C", 0.0, 0.0, 0.4399], ["C", 0.1667, 0.3333, 0.4399], ["C", 0.3333, 0.6667, 0.4399], ["C", 0.3333, 0.1667, 0.4399], ["C", 0.5, 0.5, 0.4399], ["C", 0.6667, 0.8333, 0.4399], ["C", 0.5, 1.0, 0.4399], ["C", 0.6667, 0.3333, 0.4399], ["C", 0.8333, 0.6667, 0.4399], ["C", 0.8333, 0.1667, 0.4399], ["Si", 1.0, 0.5, 0.3965], ["Si", 0.1667, 0.8333, 0.3965], ["Si", 0.0, 0.0, 0.3965], ["Si", 0.1667, 0.3333, 0.3965], ["Si", 0.3333, 0.6667, 0.3965], ["Si", 0.3333, 0.1667, 0.3965], ["Si", 0.5, 0.5, 0.3965], ["Si", 0.6667, 0.8333, 0.3965], ["Si", 0.5, 1.0, 0.3965], ["Si", 0.6667, 0.3333, 0.3965], ["Si", 0.8333, 0.6667, 0.3965], ["Si", 0.8333, 0.1667, 0.3965], ["C", 0.1667, 0.6667, 0.3821], ["C", 0.3333, 0.0, 0.3821], ["C", 0.1667, 0.1667, 0.3821], ["C", 0.3333, 0.5, 0.3821], ["C", 0.5, 0.8333, 0.3821], ["C", 0.5, 0.3333, 0.3821], ["C", 0.6667, 0.6667, 0.3821], ["C", 0.8333, 0.0, 0.3821], ["C", 0.6667, 0.1667, 0.3821], ["C", 0.8333, 0.5, 0.3821], ["C", 0.0, 0.8333, 0.3821], ["C", 0.0, 0.3333, 0.3821], ["H", 0.1667, 0.6667, 0.3576], ["H", 0.3333, 0.0, 0.3576], ["H", 0.1667, 0.1667, 0.3576], ["H", 0.3333, 0.5, 0.3576], ["H", 0.5, 0.8333, 0.3576], ["H", 0.5, 0.3333, 0.3576], ["H", 0.6667, 0.6667, 0.3576], ["H", 0.8333, 0.0, 0.3576], ["H", 0.6667, 0.1667, 0.3576], ["H", 0.8333, 0.5, 0.3576], ["H", 0.0, 0.8333, 0.3576], ["H", 0.0, 0.3333, 0.3576], ["Si", 0.0014, 0.5071, 0.9994], ["Si", 0.1691, 0.8386, 0.0009], ["Si", 0.0011, 0.0095, 0.9982], ["Si", 0.1684, 0.34, 0.0002], ["Si", 0.3321, 0.6696, 0.0006], ["Si", 0.3352, 0.1704, 0.9999], ["Si", 0.5005, 0.5036, 0.0001], ["Si", 0.6629, 0.8358, 1.0], ["Si", 0.5, 0.0068, 0.0009], ["Si", 0.6664, 0.3392, 0.9998], ["Si", 0.8334, 0.6702, 0.0002], ["Si", 0.832, 0.1704, 0.0007], ["C", 0.167, 0.6705, 0.015], ["C", 0.3343, 0.0046, 0.0149], ["C", 0.1688, 0.1716, 0.0138], ["C", 0.3353, 0.504, 0.0146], ["C", 0.499, 0.8385, 0.0145], ["C", 0.5004, 0.3376, 0.0144], ["C", 0.6669, 0.6706, 0.0139], ["C", 0.8315, 0.0022, 0.014], ["C", 0.6668, 0.1726, 0.0144], ["C", 0.8328, 0.5035, 0.0142], ["C", 0.9996, 0.8391, 0.0132], ["C", 0.9995, 0.3378, 0.014], ["Si", 0.1666, 0.667, 0.0577], ["Si", 0.3335, 0.0007, 0.0579], ["Si", 0.167, 0.1673, 0.0572], ["Si", 0.3337, 0.5003, 0.0577], ["Si", 0.4998, 0.8344, 0.0577], ["Si", 0.4999, 0.3341, 0.0576], ["Si", 0.6668, 0.6674, 0.0575], ["Si", 0.8332, 0.0001, 0.0573], ["Si", 0.6668, 0.1679, 0.0577], ["Si", 0.8332, 0.5004, 0.0575], ["Si", 0.9996, 0.8345, 0.0571], ["Si", 0.9999, 0.3342, 0.0574], ["C", 0.1667, 0.5, 0.0719], ["C", 0.3333, 0.8333, 0.0719], ["C", 0.1667, 1.0, 0.0719], ["C", 0.3333, 0.3333, 0.0719], ["C", 0.5, 0.6667, 0.0719], ["C", 0.5, 0.1667, 0.0719], ["C", 0.6667, 0.5, 0.0719], ["C", 0.8333, 0.8333, 0.0719], ["C", 0.6667, 1.0, 0.0719], ["C", 0.8333, 0.3333, 0.0719], ["C", 0.0, 0.6667, 0.0719], ["C", 0.0, 0.1667, 0.0719], ["Si", 0.1667, 0.5, 0.1152], ["Si", 0.3333, 0.8333, 0.1152], ["Si", 0.1667, 1.0, 0.1152], ["Si", 0.3333, 0.3333, 0.1152], ["Si", 0.5, 0.6667, 0.1152], ["Si", 0.5, 0.1667, 0.1152], ["Si", 0.6667, 0.5, 0.1152], ["Si", 0.8333, 0.8333, 0.1152], ["Si", 0.6667, 1.0, 0.1152], ["Si", 0.8333, 0.3333, 0.1152], ["Si", 0.0, 0.6667, 0.1152], ["Si", 0.0, 0.1667, 0.1152], ["C", 0.1667, 0.6667, 0.1296], ["C", 0.3333, 0.0, 0.1296], ["C", 0.1667, 0.1667, 0.1296], ["C", 0.3333, 0.5, 0.1296], ["C", 0.5, 0.8333, 0.1296], ["C", 0.5, 0.3333, 0.1296], ["C", 0.6667, 0.6667, 0.1296], ["C", 0.8333, 0.0, 0.1296], ["C", 0.6667, 0.1667, 0.1296], ["C", 0.8333, 0.5, 0.1296], ["C", 0.0, 0.8333, 0.1296], ["C", 0.0, 0.3333, 0.1296], ["Si", 0.1667, 0.6667, 0.1728], ["Si", 0.3333, 0.0, 0.1728], ["Si", 0.1667, 0.1667, 0.1728], ["Si", 0.3333, 0.5, 0.1728], ["Si", 0.5, 0.8333, 0.1728], ["Si", 0.5, 0.3333, 0.1728], ["Si", 0.6667, 0.6667, 0.1728], ["Si", 0.8333, 0.0, 0.1728], ["Si", 0.6667, 0.1667, 0.1728], ["Si", 0.8333, 0.5, 0.1728], ["Si", 0.0, 0.8333, 0.1728], ["Si", 0.0, 0.3333, 0.1728], ["C", 1.0, 0.5, 0.1871], ["C", 0.1667, 0.8333, 0.1871], ["C", 0.0, 0.0, 0.1871], ["C", 0.1667, 0.3333, 0.1871], ["C", 0.3333, 0.6667, 0.1871], ["C", 0.3333, 0.1667, 0.1871], ["C", 0.5, 0.5, 0.1871], ["C", 0.6667, 0.8333, 0.1871], ["C", 0.5, 1.0, 0.1871], ["C", 0.6667, 0.3333, 0.1871], ["C", 0.8333, 0.6667, 0.1871], ["C", 0.8333, 0.1667, 0.1871], ["Si", 1.0, 0.5, 0.2304], ["Si", 0.1667, 0.8333, 0.2304], ["Si", 0.0, 0.0, 0.2304], ["Si", 0.1667, 0.3333, 0.2304], ["Si", 0.3333, 0.6667, 0.2304], ["Si", 0.3333, 0.1667, 0.2304], ["Si", 0.5, 0.5, 0.2304], ["Si", 0.6667, 0.8333, 0.2304], ["Si", 0.5, 1.0, 0.2304], ["Si", 0.6667, 0.3333, 0.2304], ["Si", 0.8333, 0.6667, 0.2304], ["Si", 0.8333, 0.1667, 0.2304], ["C", 0.1667, 0.6667, 0.2448], ["C", 0.3333, 0.0, 0.2448], ["C", 0.1667, 0.1667, 0.2448], ["C", 0.3333, 0.5, 0.2448], ["C", 0.5, 0.8333, 0.2448], ["C", 0.5, 0.3333, 0.2448], ["C", 0.6667, 0.6667, 0.2448], ["C", 0.8333, 0.0, 0.2448], ["C", 0.6667, 0.1667, 0.2448], ["C", 0.8333, 0.5, 0.2448], ["C", 0.0, 0.8333, 0.2448], ["C", 0.0, 0.3333, 0.2448], ["H", 0.1667, 0.6667, 0.2693], ["H", 0.3333, 0.0, 0.2693], ["H", 0.1667, 0.1667, 0.2693], ["H", 0.3333, 0.5, 0.2693], ["H", 0.5, 0.8333, 0.2693], ["H", 0.5, 0.3333, 0.2693], ["H", 0.6667, 0.6667, 0.2693], ["H", 0.8333, 0.0, 0.2693], ["H", 0.6667, 0.1667, 0.2693], ["H", 0.8333, 0.5, 0.2693], ["H", 0.0, 0.8333, 0.2693], ["H", 0.0, 0.3333, 0.2693], ["Ta", 0.1701, 0.4979, 0.6938], ["O", 0.0019, 0.2096, 0.8455], ["O", 0.9938, 0.3265, 0.8982], ["O", 0.1506, 0.5405, 0.8532], ["O", 0.1618, 0.3457, 0.9632], ["Hf", 0.4445, 0.5024, 0.8072], ["O", 0.8113, 0.1534, 0.6663], ["O", 0.6376, 0.6808, 0.8199], ["Hf", 0.6505, 0.9887, 0.9336], ["Ta", 0.2883, 0.9449, 0.8081], ["O", 0.1616, 0.8398, 0.663], ["Ta", 0.0725, 0.2372, 0.7378], ["Hf", 0.0618, 0.9251, 0.6943], ["O", 0.875, 0.8419, 0.7168], ["O", 0.6555, 0.8157, 0.6649], ["O", 0.6539, 0.3429, 0.9616], ["O", 0.8442, 0.545, 0.9079], ["O", 0.2701, 0.8595, 0.8471], ["Ta", 0.6792, 0.5212, 0.9306], ["O", 0.1468, 0.9846, 0.7944], ["Hf", 0.3481, 0.3086, 0.6937], ["O", 0.3184, 0.1581, 0.6635], ["O", 0.8302, 0.6578, 0.9618], ["O", 0.1341, 0.0359, 0.8517], ["Hf", 0.4404, 0.768, 0.754], ["Hf", 0.7699, 0.5945, 0.8085], ["O", 0.8091, 0.3333, 0.856], ["O", 0.1331, 0.2529, 0.7782], ["O", 0.134, 0.677, 0.8998], ["O", 0.9259, 0.6378, 0.8386], ["O", 0.6306, 0.1415, 0.9095], ["O", 0.8482, 0.6984, 0.6653], ["Ta", 0.4927, 0.1749, 0.932], ["O", 0.3369, 0.6631, 0.9638], ["O", 0.6685, 0.0777, 0.8333], ["Hf", 0.8227, 0.1502, 0.87], ["O", 0.449, 0.1282, 0.8099], ["O", 0.1715, 0.8411, 0.9639], ["Hf", 0.1751, 0.3745, 0.8697], ["Hf", 0.4549, 0.6405, 0.9318], ["O", 0.3307, 0.8462, 0.7795], ["O", 0.4819, 0.8243, 0.9094], ["Hf", 0.0309, 0.6956, 0.9356], ["O", 0.4527, 0.2751, 0.7265], ["O", 0.2639, 0.6684, 0.7204], ["O", 0.3185, 0.671, 0.6651], ["Hf", 0.3261, 0.8534, 0.694], ["O", 0.7519, 0.4021, 0.7864], ["O", 0.004, 0.5292, 0.9626], ["O", 0.8687, 0.9732, 0.8023], ["O", 0.533, 0.3474, 0.9118], ["O", 0.1471, 0.138, 0.7138], ["O", 0.5133, 0.0289, 0.9627], ["O", 0.3568, 0.1692, 0.9627], ["O", 0.6025, 0.7371, 0.7321], ["Hf", 0.0708, 0.1094, 0.8135], ["O", 0.8252, 0.1623, 0.9629], ["O", 0.4713, 0.769, 0.8422], ["O", 0.6354, 0.6474, 0.9124], ["O", 0.0071, 0.0143, 0.6615], ["O", 0.6503, 0.2978, 0.6667], ["Hf", 0.652, 0.2704, 0.822], ["Ta", 0.6351, 0.3849, 0.7452], ["O", 0.3726, 0.5981, 0.7812], ["O", 0.641, 0.8299, 0.9622], ["O", 0.6993, 0.2586, 0.731], ["Hf", 0.0082, 0.2016, 0.9358], ["O", 0.0225, 0.8629, 0.9102], ["O", 0.0172, 0.3697, 0.7205], ["O", 0.6098, 0.4205, 0.8347], ["Hf", 0.7886, 0.8696, 0.758], ["Hf", 0.321, 0.7322, 0.873], ["O", 0.5051, 0.4966, 0.6679], ["O", 0.6202, 0.8873, 0.7804], ["O", 0.5479, 0.4544, 0.7767], ["O", 0.4852, 0.9999, 0.6633], ["O", 0.1893, 0.3559, 0.665], ["O", 0.3388, 0.0516, 0.9045], ["O", 0.5099, 0.9486, 0.719], ["O", 0.3247, 0.5446, 0.8961], ["O", 0.8399, 0.7294, 0.7744], ["Ta", 0.6595, 0.8858, 0.8256], ["O", 0.1571, 0.2024, 0.9033], ["O", 0.0295, 0.5001, 0.6661], ["Ta", 0.1594, 0.0301, 0.8926], ["O", 0.7753, 0.941, 0.8596], ["O", 0.5132, 0.5143, 0.9619], ["Hf", 0.6558, 0.1428, 0.6929], ["O", 0.2148, 0.915, 0.7182], ["O", 0.7103, 0.5355, 0.7191], ["Hf", 0.6899, 0.69, 0.694], ["O", 0.8899, 0.0809, 0.7421], ["O", 0.2723, 0.4177, 0.7193], ["O", 0.8303, 0.0512, 0.9107], ["O", 0.2869, 0.3556, 0.8349], ["Hf", 0.9622, 0.5318, 0.8696], ["O", 0.004, 0.0386, 0.9616]]}, "structure_after_r2scan": {"lattice_angstrom": [[9.228, 5.328, 0.0], [-9.228, 5.328, 0.0], [0.0, 0.0, 43.71]], "sites_fractional": [["Si", 0.0032, 0.4969, 0.6286], ["Si", 0.1645, 0.8316, 0.6254], ["Si", 0.9997, 0.9998, 0.6254], ["Si", 0.1691, 0.3327, 0.6265], ["Si", 0.3324, 0.6656, 0.6268], ["Si", 0.3301, 0.1617, 0.6257], ["Si", 0.5028, 0.4979, 0.628], ["Si", 0.6659, 0.8288, 0.6277], ["Si", 0.4972, 0.9978, 0.6252], ["Si", 0.6637, 0.3244, 0.6293], ["Si", 0.8372, 0.6683, 0.6273], ["Si", 0.8299, 0.1602, 0.6281], ["C", 0.1654, 0.6641, 0.6126], ["C", 0.3316, 0.9974, 0.6115], ["C", 0.167, 0.1672, 0.6117], ["C", 0.3364, 0.5003, 0.6132], ["C", 0.4995, 0.831, 0.613], ["C", 0.5003, 0.3306, 0.6136], ["C", 0.6672, 0.6631, 0.6129], ["C", 0.8308, 0.9966, 0.6127], ["C", 0.6661, 0.1633, 0.6124], ["C", 0.8336, 0.4961, 0.6155], ["C", 0.0001, 0.8325, 0.6115], ["C", 0.9991, 0.3291, 0.6139], ["Si", 0.1661, 0.6659, 0.5694], ["Si", 0.3329, 0.9997, 0.5688], ["Si", 0.1667, 0.1671, 0.569], ["Si", 0.3344, 0.5003, 0.5696], ["Si", 0.5, 0.8327, 0.5695], ["Si", 0.5005, 0.3332, 0.5699], ["Si", 0.6666, 0.6658, 0.5697], ["Si", 0.8324, 0.9993, 0.5696], ["Si", 0.6668, 0.1663, 0.5695], ["Si", 0.8333, 0.4989, 0.5706], ["Si", 0.9998, 0.833, 0.569], ["Si", 0.9994, 0.3322, 0.57], ["C", 0.1667, 0.5, 0.5551], ["C", 0.3333, 0.8333, 0.5551], ["C", 0.1667, 1.0, 0.5551], ["C", 0.3333, 0.3333, 0.5551], ["C", 0.5, 0.6667, 0.5551], ["C", 0.5, 0.1667, 0.5551], ["C", 0.6667, 0.5, 0.5551], ["C", 0.8333, 0.8333, 0.5551], ["C", 0.6667, 1.0, 0.5551], ["C", 0.8333, 0.3333, 0.5551], ["C", 0.0, 0.6667, 0.5551], ["C", 0.0, 0.1667, 0.5551], ["Si", 0.1667, 0.5, 0.5117], ["Si", 0.3333, 0.8333, 0.5117], ["Si", 0.1667, 1.0, 0.5117], ["Si", 0.3333, 0.3333, 0.5117], ["Si", 0.5, 0.6667, 0.5117], ["Si", 0.5, 0.1667, 0.5117], ["Si", 0.6667, 0.5, 0.5117], ["Si", 0.8333, 0.8333, 0.5117], ["Si", 0.6667, 1.0, 0.5117], ["Si", 0.8333, 0.3333, 0.5117], ["Si", 0.0, 0.6667, 0.5117], ["Si", 0.0, 0.1667, 0.5117], ["C", 0.1667, 0.6667, 0.4973], ["C", 0.3333, 0.0, 0.4973], ["C", 0.1667, 0.1667, 0.4973], ["C", 0.3333, 0.5, 0.4973], ["C", 0.5, 0.8333, 0.4973], ["C", 0.5, 0.3333, 0.4973], ["C", 0.6667, 0.6667, 0.4973], ["C", 0.8333, 0.0, 0.4973], ["C", 0.6667, 0.1667, 0.4973], ["C", 0.8333, 0.5, 0.4973], ["C", 0.0, 0.8333, 0.4973], ["C", 0.0, 0.3333, 0.4973], ["Si", 0.1667, 0.6667, 0.4541], ["Si", 0.3333, 0.0, 0.4541], ["Si", 0.1667, 0.1667, 0.4541], ["Si", 0.3333, 0.5, 0.4541], ["Si", 0.5, 0.8333, 0.4541], ["Si", 0.5, 0.3333, 0.4541], ["Si", 0.6667, 0.6667, 0.4541], ["Si", 0.8333, 0.0, 0.4541], ["Si", 0.6667, 0.1667, 0.4541], ["Si", 0.8333, 0.5, 0.4541], ["Si", 0.0, 0.8333, 0.4541], ["Si", 0.0, 0.3333, 0.4541], ["C", 1.0, 0.5, 0.4399], ["C", 0.1667, 0.8333, 0.4399], ["C", 0.0, 0.0, 0.4399], ["C", 0.1667, 0.3333, 0.4399], ["C", 0.3333, 0.6667, 0.4399], ["C", 0.3333, 0.1667, 0.4399], ["C", 0.5, 0.5, 0.4399], ["C", 0.6667, 0.8333, 0.4399], ["C", 0.5, 1.0, 0.4399], ["C", 0.6667, 0.3333, 0.4399], ["C", 0.8333, 0.6667, 0.4399], ["C", 0.8333, 0.1667, 0.4399], ["Si", 1.0, 0.5, 0.3965], ["Si", 0.1667, 0.8333, 0.3965], ["Si", 0.0, 0.0, 0.3965], ["Si", 0.1667, 0.3333, 0.3965], ["Si", 0.3333, 0.6667, 0.3965], ["Si", 0.3333, 0.1667, 0.3965], ["Si", 0.5, 0.5, 0.3965], ["Si", 0.6667, 0.8333, 0.3965], ["Si", 0.5, 1.0, 0.3965], ["Si", 0.6667, 0.3333, 0.3965], ["Si", 0.8333, 0.6667, 0.3965], ["Si", 0.8333, 0.1667, 0.3965], ["C", 0.1667, 0.6667, 0.3821], ["C", 0.3333, 0.0, 0.3821], ["C", 0.1667, 0.1667, 0.3821], ["C", 0.3333, 0.5, 0.3821], ["C", 0.5, 0.8333, 0.3821], ["C", 0.5, 0.3333, 0.3821], ["C", 0.6667, 0.6667, 0.3821], ["C", 0.8333, 0.0, 0.3821], ["C", 0.6667, 0.1667, 0.3821], ["C", 0.8333, 0.5, 0.3821], ["C", 0.0, 0.8333, 0.3821], ["C", 0.0, 0.3333, 0.3821], ["H", 0.1667, 0.6667, 0.3576], ["H", 0.3333, 0.0, 0.3576], ["H", 0.1667, 0.1667, 0.3576], ["H", 0.3333, 0.5, 0.3576], ["H", 0.5, 0.8333, 0.3576], ["H", 0.5, 0.3333, 0.3576], ["H", 0.6667, 0.6667, 0.3576], ["H", 0.8333, 0.0, 0.3576], ["H", 0.6667, 0.1667, 0.3576], ["H", 0.8333, 0.5, 0.3576], ["H", 0.0, 0.8333, 0.3576], ["H", 0.0, 0.3333, 0.3576], ["Si", 0.0011, 0.5041, 0.9995], ["Si", 0.1689, 0.8362, 0.0006], ["Si", 0.0009, 0.0069, 0.9982], ["Si", 0.1679, 0.3376, 0.0], ["Si", 0.3321, 0.6671, 0.0004], ["Si", 0.3344, 0.168, 0.0002], ["Si", 0.5008, 0.501, 0.0002], ["Si", 0.663, 0.8333, 0.9998], ["Si", 0.4992, 0.0038, 0.001], ["Si", 0.6659, 0.3364, 1.0], ["Si", 0.8338, 0.6677, 0.0001], ["Si", 0.8315, 0.168, 0.0006], ["C", 0.1671, 0.6685, 0.0148], ["C", 0.3336, 0.0022, 0.0149], ["C", 0.1682, 0.1696, 0.0138], ["C", 0.335, 0.5017, 0.0144], ["C", 0.4988, 0.836, 0.0143], ["C", 0.5001, 0.3353, 0.0145], ["C", 0.6674, 0.6687, 0.0138], ["C", 0.8314, 0.0001, 0.0138], ["C", 0.6666, 0.1702, 0.0144], ["C", 0.8329, 0.5013, 0.0142], ["C", 0.9998, 0.8372, 0.0129], ["C", 0.9992, 0.3355, 0.0139], ["Si", 0.1668, 0.6667, 0.0576], ["Si", 0.3333, 0.0001, 0.0578], ["Si", 0.1669, 0.167, 0.0572], ["Si", 0.3335, 0.4998, 0.0576], ["Si", 0.4996, 0.8339, 0.0576], ["Si", 0.4998, 0.3337, 0.0576], ["Si", 0.667, 0.6671, 0.0574], ["Si", 0.833, 0.9996, 0.0572], ["Si", 0.6668, 0.1676, 0.0577], ["Si", 0.8331, 0.4999, 0.0575], ["Si", 0.9996, 0.8342, 0.057], ["Si", 0.9997, 0.3338, 0.0573], ["C", 0.1667, 0.5, 0.0719], ["C", 0.3333, 0.8333, 0.0719], ["C", 0.1667, 1.0, 0.0719], ["C", 0.3333, 0.3333, 0.0719], ["C", 0.5, 0.6667, 0.0719], ["C", 0.5, 0.1667, 0.0719], ["C", 0.6667, 0.5, 0.0719], ["C", 0.8333, 0.8333, 0.0719], ["C", 0.6667, 1.0, 0.0719], ["C", 0.8333, 0.3333, 0.0719], ["C", 0.0, 0.6667, 0.0719], ["C", 0.0, 0.1667, 0.0719], ["Si", 0.1667, 0.5, 0.1152], ["Si", 0.3333, 0.8333, 0.1152], ["Si", 0.1667, 1.0, 0.1152], ["Si", 0.3333, 0.3333, 0.1152], ["Si", 0.5, 0.6667, 0.1152], ["Si", 0.5, 0.1667, 0.1152], ["Si", 0.6667, 0.5, 0.1152], ["Si", 0.8333, 0.8333, 0.1152], ["Si", 0.6667, 1.0, 0.1152], ["Si", 0.8333, 0.3333, 0.1152], ["Si", 0.0, 0.6667, 0.1152], ["Si", 0.0, 0.1667, 0.1152], ["C", 0.1667, 0.6667, 0.1296], ["C", 0.3333, 0.0, 0.1296], ["C", 0.1667, 0.1667, 0.1296], ["C", 0.3333, 0.5, 0.1296], ["C", 0.5, 0.8333, 0.1296], ["C", 0.5, 0.3333, 0.1296], ["C", 0.6667, 0.6667, 0.1296], ["C", 0.8333, 0.0, 0.1296], ["C", 0.6667, 0.1667, 0.1296], ["C", 0.8333, 0.5, 0.1296], ["C", 0.0, 0.8333, 0.1296], ["C", 0.0, 0.3333, 0.1296], ["Si", 0.1667, 0.6667, 0.1728], ["Si", 0.3333, 0.0, 0.1728], ["Si", 0.1667, 0.1667, 0.1728], ["Si", 0.3333, 0.5, 0.1728], ["Si", 0.5, 0.8333, 0.1728], ["Si", 0.5, 0.3333, 0.1728], ["Si", 0.6667, 0.6667, 0.1728], ["Si", 0.8333, 0.0, 0.1728], ["Si", 0.6667, 0.1667, 0.1728], ["Si", 0.8333, 0.5, 0.1728], ["Si", 0.0, 0.8333, 0.1728], ["Si", 0.0, 0.3333, 0.1728], ["C", 1.0, 0.5, 0.1871], ["C", 0.1667, 0.8333, 0.1871], ["C", 0.0, 0.0, 0.1871], ["C", 0.1667, 0.3333, 0.1871], ["C", 0.3333, 0.6667, 0.1871], ["C", 0.3333, 0.1667, 0.1871], ["C", 0.5, 0.5, 0.1871], ["C", 0.6667, 0.8333, 0.1871], ["C", 0.5, 1.0, 0.1871], ["C", 0.6667, 0.3333, 0.1871], ["C", 0.8333, 0.6667, 0.1871], ["C", 0.8333, 0.1667, 0.1871], ["Si", 1.0, 0.5, 0.2304], ["Si", 0.1667, 0.8333, 0.2304], ["Si", 0.0, 0.0, 0.2304], ["Si", 0.1667, 0.3333, 0.2304], ["Si", 0.3333, 0.6667, 0.2304], ["Si", 0.3333, 0.1667, 0.2304], ["Si", 0.5, 0.5, 0.2304], ["Si", 0.6667, 0.8333, 0.2304], ["Si", 0.5, 1.0, 0.2304], ["Si", 0.6667, 0.3333, 0.2304], ["Si", 0.8333, 0.6667, 0.2304], ["Si", 0.8333, 0.1667, 0.2304], ["C", 0.1667, 0.6667, 0.2448], ["C", 0.3333, 0.0, 0.2448], ["C", 0.1667, 0.1667, 0.2448], ["C", 0.3333, 0.5, 0.2448], ["C", 0.5, 0.8333, 0.2448], ["C", 0.5, 0.3333, 0.2448], ["C", 0.6667, 0.6667, 0.2448], ["C", 0.8333, 0.0, 0.2448], ["C", 0.6667, 0.1667, 0.2448], ["C", 0.8333, 0.5, 0.2448], ["C", 0.0, 0.8333, 0.2448], ["C", 0.0, 0.3333, 0.2448], ["H", 0.1667, 0.6667, 0.2693], ["H", 0.3333, 0.0, 0.2693], ["H", 0.1667, 0.1667, 0.2693], ["H", 0.3333, 0.5, 0.2693], ["H", 0.5, 0.8333, 0.2693], ["H", 0.5, 0.3333, 0.2693], ["H", 0.6667, 0.6667, 0.2693], ["H", 0.8333, 0.0, 0.2693], ["H", 0.6667, 0.1667, 0.2693], ["H", 0.8333, 0.5, 0.2693], ["H", 0.0, 0.8333, 0.2693], ["H", 0.0, 0.3333, 0.2693], ["Ta", 0.1725, 0.4896, 0.6936], ["O", 0.0128, 0.2005, 0.8447], ["O", 0.9961, 0.3219, 0.8965], ["O", 0.1582, 0.5285, 0.8535], ["O", 0.1605, 0.3412, 0.9628], ["Hf", 0.456, 0.4864, 0.8077], ["O", 0.8126, 0.1498, 0.6657], ["O", 0.6486, 0.6675, 0.8194], ["Hf", 0.649, 0.986, 0.9336], ["Ta", 0.296, 0.9301, 0.8078], ["O", 0.1664, 0.8367, 0.6631], ["Ta", 0.0845, 0.2307, 0.7386], ["Hf", 0.0736, 0.9251, 0.6944], ["O", 0.8841, 0.832, 0.7165], ["O", 0.6591, 0.8112, 0.6647], ["O", 0.6537, 0.338, 0.9617], ["O", 0.8452, 0.5325, 0.9082], ["O", 0.2807, 0.8485, 0.847], ["Ta", 0.6822, 0.5154, 0.9308], ["O", 0.1536, 0.9693, 0.7943], ["Hf", 0.3599, 0.3064, 0.6934], ["O", 0.3187, 0.1543, 0.663], ["O", 0.832, 0.6536, 0.9617], ["O", 0.1407, 0.0233, 0.852], ["Hf", 0.4487, 0.7533, 0.7541], ["Hf", 0.7836, 0.5819, 0.8092], ["O", 0.8093, 0.316, 0.8553], ["O", 0.1478, 0.2419, 0.7788], ["O", 0.1381, 0.6673, 0.9002], ["O", 0.9343, 0.6161, 0.8397], ["O", 0.6242, 0.1351, 0.9102], ["O", 0.8481, 0.6879, 0.6644], ["Ta", 0.4897, 0.1703, 0.9328], ["O", 0.3377, 0.6591, 0.9634], ["O", 0.6772, 0.062, 0.8321], ["Hf", 0.8317, 0.1373, 0.8682], ["O", 0.4573, 0.1126, 0.8086], ["O", 0.1711, 0.8364, 0.9635], ["Hf", 0.1855, 0.3649, 0.8702], ["Hf", 0.4601, 0.6367, 0.9325], ["O", 0.3376, 0.8304, 0.7795], ["O", 0.4862, 0.8179, 0.9091], ["Hf", 0.033, 0.6879, 0.9357], ["O", 0.4631, 0.2609, 0.7245], ["O", 0.2708, 0.6599, 0.7206], ["O", 0.3207, 0.6647, 0.6649], ["Hf", 0.3324, 0.8456, 0.6943], ["O", 0.7605, 0.3917, 0.7863], ["O", 0.0037, 0.5216, 0.9625], ["O", 0.8785, 0.958, 0.802], ["O", 0.5318, 0.3425, 0.912], ["O", 0.159, 0.1353, 0.7136], ["O", 0.5104, 0.0232, 0.9628], ["O", 0.3527, 0.1658, 0.9629], ["O", 0.6115, 0.7301, 0.7317], ["Hf", 0.0787, 0.0947, 0.8135], ["O", 0.8245, 0.1588, 0.9626], ["O", 0.4798, 0.7539, 0.8431], ["O", 0.6396, 0.6412, 0.9121], ["O", 0.0074, 0.0057, 0.6619], ["O", 0.65, 0.2928, 0.6663], ["Hf", 0.6578, 0.2576, 0.8212], ["Ta", 0.6417, 0.3757, 0.7443], ["O", 0.3866, 0.5843, 0.781], ["O", 0.6418, 0.8265, 0.9619], ["O", 0.7124, 0.2543, 0.7303], ["Hf", 0.0064, 0.1961, 0.9362], ["O", 0.0173, 0.8487, 0.9098], ["O", 0.0249, 0.3598, 0.7212], ["O", 0.6114, 0.4067, 0.833], ["Hf", 0.7988, 0.8557, 0.758], ["Hf", 0.3256, 0.7198, 0.8733], ["O", 0.5089, 0.4929, 0.6671], ["O", 0.6296, 0.8727, 0.7806], ["O", 0.5459, 0.4315, 0.7757], ["O", 0.4859, 0.9955, 0.6631], ["O", 0.1914, 0.3511, 0.6647], ["O", 0.3355, 0.044, 0.9055], ["O", 0.5166, 0.9403, 0.7185], ["O", 0.3312, 0.5339, 0.897], ["O", 0.8449, 0.7097, 0.774], ["Ta", 0.6665, 0.8691, 0.8257], ["O", 0.1508, 0.1894, 0.9034], ["O", 0.0323, 0.495, 0.6662], ["Ta", 0.1552, 0.0173, 0.8933], ["O", 0.7895, 0.9294, 0.8588], ["O", 0.5147, 0.5098, 0.962], ["Hf", 0.6582, 0.1378, 0.6923], ["O", 0.2236, 0.91, 0.7184], ["O", 0.7099, 0.5254, 0.718], ["Hf", 0.6976, 0.6859, 0.693], ["O", 0.9052, 0.0695, 0.7427], ["O", 0.2812, 0.4127, 0.7185], ["O", 0.8279, 0.0467, 0.9102], ["O", 0.2987, 0.3465, 0.8362], ["Hf", 0.9672, 0.5092, 0.8718], ["O", 0.0031, 0.034, 0.9613]]}, "definitions": "The barrier for holes is the channel's valence edge less the insulator's, and that for electrons is the insulator's conduction edge less the channel's. By our own rule, the glass's valence edge passes over one filled level for every 20 anions, which in oxides usually puts it 0.2 to 0.7 eV under the highest, and with nitrogen can put it further. Its conduction edge passes over up to as many empty levels that are spread over fewer than ten atoms.", "run_times": ["r²SCAN and HSE06 on the channel's crystal (8 atoms): 8 s on 16 vCPUs (Intel Xeon).", "melt, quench and vibrations of the glass with PET-MAD, 6 runs (104 atoms): 1,465 to 3,469 s each on 4 vCPUs (AMD EPYC, Intel Xeon).", "r²SCAN relaxation of the glass in the DFT code, 6 runs (104 atoms): 164 to 480 s each on 16 vCPUs (AMD EPYC).", "levels of the glass in the DFT code, once with HSE06 and twice with dielectric-dependent PBE0, 6 runs (104 atoms): 425 to 805 s each on 16 vCPUs (AMD EPYC, Intel Xeon).", "melt and quench of the insulator on the channel with PET-MAD, 10 runs (265 atoms): 1,236 to 1,902 s each on 16 vCPUs (AMD EPYC).", "r²SCAN relaxation of the stack in the DFT code, 10 runs (361 atoms): 181 to 518 s each on 16 vCPUs (AMD EPYC)."]}